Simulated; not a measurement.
{"step": "Rh(EtCp)(chd)* + O* → Rh(cyclo[CH2CHCHCHCHCH])(EtCp)* + OH*", "abbreviations": {"EtCp": "ethylcyclopentadienyl, C7H9", "chd": "1,3-cyclohexadiene, C6H8"}, "face": "Rh(111)", "about": "Part of a network of reactions for the thermal atomic layer deposition of Rh on itself. The slab was cut from the crystal at rev-vdW-DF2's lattice (a = 3.811 Å), and is 6.6 Å thick, with its lowest 50% of atoms held. In rev-vdW-DF2's tests of this slab with Cl, CO and an adatom, a finer k-mesh than the energies' moved an energy of adsorption by up to 0.01 eV (0.6%), a wider cell (where the site was the same) by 0.04 eV (2.1%), and more held layers by 0.06 eV (3.0%), where the percentages are of those energies' mean size. The clean slab has no moment in rev-vdW-DF2, but r²SCAN+rVV10 has a magnetic state that is 3 meV an atom lower, which isn't used.", "method": "Plane-wave PAW DFT in our DFT code. rev-vdW-DF2 made the structures and vibrations, from starts that learned potentials proposed, and r²SCAN+rVV10, optB88-vdW and RPBE are single points on those structures. optB88-vdW is close kin to rev-vdW-DF2, so their agreement shows little, and RPBE has no dispersion, so it binds large fragments too weakly. A star marks what is adsorbed. Each fragment is alone in its cell on a clean face, where a film that grows is crowded and rough. Energies are electronic, with no zero-point energy unless they say so. The slab is Rh100, with its lowest 50 atoms held, in a cell of 1.57 nm² by 27.5 Å, with a dipole correction. Its k-mesh is 2×2 shifted for structures and 3×3 for energies, which are extrapolated from a Gaussian smearing of 0.2 eV. Each energy had a search for lower electronic states. rev-vdW-DF2's also tested for a magnet, and the other methods have spin only where it found one. Wavenumbers are with the slab held still, so by the reduced mass the stretch of a bond to one of its atoms is too low, by up to about half where that atom is much the lighter. Reactants and products are each at their lowest found, and apart, from runs that aren't among those timed here. For a metal complex that any cycle doses, a whole silane, H2, O2, O3 and N2O, that is only among the forms in which it lands from the gas. Atoms count as bonded within 1.22 times the sum of their covalent radii plus 0.1 Å, and hollows of different stacking aren't told apart.", "search": "The learned potential PET-MAD began 18 scans and 40 guesses with the bonds half made, and refined the lowest, which it also tried at 24 other places. Another learned potential climbed from 32 copies of the lowest tops. DFT tried 2 of the lowest paths, and a lower one may exist. Moves between sites and conformers are taken to be faster than the step. One calculator jumped between all these structures, which is the likely cause of any warning on its trajectory's energy.", "known_errors": ["Against 15 barriers of small molecules on Ru, Rh, Ir and NiAl, derived from measurements (three are those of functionals that match molecular beams, one of them RPBE), the mean absolute error was 0.41 eV (46% of the mean size) in rev-vdW-DF2, 0.50 (55%) in r²SCAN+rVV10, 0.35 (39%) in optB88-vdW and 0.16 (18%) in RPBE. On average rev-vdW-DF2 put the 7 from the gas 0.56 eV (77%) too low, the 5 splittings on the surface 0.29 eV (31%) too low and the 3 recombinations 0.28 eV (22%) too high. In rev-vdW-DF2, 29 differences between them of over 0.2 eV (0.87 on average) were 58% off, and 86% had the right sign. So rev-vdW-DF2 missed our pass mark (0.2 eV and 25%, with differences under 50% off and 85% right in sign). RPBE met it. Trends between faces are barely tested. No measured case had a halogen, a precursor or a large ligand, or was on Mo or a silicide.", "In all 26 whole reactions that were checked against tabulated enthalpies (of metal halides, carbonyls and RuO₄), all four methods put the way from the gaseous precursor to the film too far uphill, by a mean 1.6 to 1.9 eV a molecule (47% to 57% of the mean size). Their spread doesn't show this error, and how it's shared among the steps is unknown.", "A random 162 steps were searched again on PET-MAD alone, about three times as hard and from another seed. In rev-vdW-DF2 its top was over 0.1 eV lower (about 14% of a typical barrier) in 24, and that much higher in 11. Only 10 of the lower ones were converged saddles that lead to the products, and those were at most 0.5 eV lower.", "As a test of the program alone, VASP made r²SCAN+rVV10 single points on the same structures for 1099 steps of smaller fragments without spin. Its barriers differed from our DFT code's by a mean 0.004 eV (0.6% of their mean size), and by at most 0.03."], "outcome": "The top is a saddle that was converged on DFT's forces, with a negative curvature along its mode. DFT relaxations from its two sides gave the structures before and after it. Those could stop at 0.05 eV/Å, so either may be a shelf and no true minimum.", "top_above_the_reactants_eV": {"rev-vdW-DF2": 1.18, "r²SCAN+rVV10": 1.25, "optB88-vdW": 1.2, "RPBE": 1.51, "range": "0.33 eV, 26% of their mean size (0.07 eV without RPBE)"}, "reaction_energy_eV": {"rev-vdW-DF2": -1.97, "r²SCAN+rVV10": -2.3, "optB88-vdW": -1.85, "RPBE": -0.62, "range": "1.68 eV, 100% of their mean size (0.45 eV without RPBE)", "signs": "agree"}, "rates": {"about": "By transition-state theory, at kT/h over the highest in free energy of the top and the two sides, with no tunnelling, diffusion or count of equivalent paths. Where two fragments meet, a constant is per site, and is to be multiplied by both coverages. The adsorbate's atoms vibrate harmonically on a rigid slab, with imaginary modes and those under 50 cm⁻¹ raised to that, which understates the entropy of what is loosely bound.", "°C": [200, 300, 400], "forward": {"rev-vdW-DF2_zero_point_change_to_the_top_eV": -0.21, "rev-vdW-DF2_prefactor_over_the_top_at_300_°C_per_s": "4.1e+12", "log10_rate_constant_per_s": {"rev-vdW-DF2": [2.1, 4.0, 5.3], "r²SCAN+rVV10": [1.5, 3.4, 4.9], "optB88-vdW": [2.0, 3.9, 5.3], "RPBE": [-1.3, 1.2, 2.9], "range": [3.4, 2.8, 2.4], "range_without_RPBE": [0.6, 0.6, 0.4]}}, "backward": {"rev-vdW-DF2_zero_point_change_to_the_top_eV": -0.09, "rev-vdW-DF2_prefactor_over_the_top_at_300_°C_per_s": "4.4e+13", "log10_rate_constant_per_s": {"rev-vdW-DF2": [-19.0, -13.3, -9.3], "r²SCAN+rVV10": [-23.3, -16.8, -12.3], "optB88-vdW": [-17.9, -12.4, -8.5], "RPBE": [-8.1, -4.3, -1.6], "range": [15.2, 12.5, 10.7], "range_without_RPBE": [5.4, 4.4, 3.8]}}}, "in_rev-vdW-DF2": {"apart": {"Rh(EtCp)(chd)*": "C to 1 Rh (×4)", "O*": "O to 3 Rh", "Rh(cyclo[CH2CHCHCHCHCH])(EtCp)*": "Rh to 3 Rh; C to 1 Rh (×7); C to 2 Rh", "OH*": "O to 3 Rh"}, "along_the_path": {"before": {"eV_against_the_top_on_the_structures_mesh": -1.18, "parting_C24–H25_Å": 1.1, "forming_H25–O32_Å": 4.25, "bonded": "C to 1 Rh (×5); O to 3 Rh"}, "top": {"eV_against_the_top_on_the_structures_mesh": 0.0, "parting_C24–H25_Å": 1.41, "forming_H25–O32_Å": 1.18, "bonded": "C to 1 Rh (×5); O to 3 Rh"}, "after": {"eV_against_the_top_on_the_structures_mesh": -0.36, "parting_C24–H25_Å": 2.1, "forming_H25–O32_Å": 0.99, "bonded": "C to 1 Rh (×5); O to 3 Rh"}}, "at_the_top": {"bonds_to_the_slab_Å": {"C9–Rh(s)": [2.23], "C10–Rh(s)": [2.18], "C12–Rh(s)": [2.18], "C14–Rh(s)": [2.17], "C16–Rh(s)": [2.12], "O32–Rh(s)": [2.08, 2.08, 2.1]}, "own_bonds_Å": {"C2–C6": 1.52, "C6–C9": 1.51, "C9–C10": 1.44, "Rh1–C12": 2.4, "C10–C12": 1.48, "Rh1–C14": 2.22, "C12–C14": 1.47, "Rh1–H15": 2.01, "C9–C16": 1.49, "C14–C16": 1.48, "Rh1–C18": 2.08, "Rh1–C20": 2.1, "C18–C20": 1.43, "Rh1–C22": 2.44, "C20–C22": 1.44, "C22–C24": 1.41, "C24–C27": 1.51, "Rh1–C30": 2.14, "C18–C30": 1.43, "C27–C30": 1.51, "H25–O32": 1.18}, "bader_charge_e": -0.53, "bader_charges_e": {"Rh1": 0.29, "C2": 0.02, "C6": 0.05, "C9": -0.06, "C10": -0.08, "C12": -0.18, "C14": -0.2, "C16": -0.08, "C18": -0.07, "C20": -0.08, "C22": -0.04, "C24": -0.13, "C27": 0.05, "C30": -0.06, "O32": -0.92}, "work_function_eV": {"clean": 5.42, "with_it": 4.0}, "d_band_centre_of_the_bonded_atoms_when_clean_eV": -1.77, "largest_move_of_a_slab_atom_Å": 0.23, "wavenumbers_cm-1": "1134i 22 29 53 75 77 78 101 115 130 145 158 207 219 228 236 300 315 316 362 367 379 410 437 453 535 545 551 570 579 613 616 663 736 742 762 771 795 815 819 838 855 862 885 907 926 933 951 965 978 991 991 996 1026 1041 1063 1098 1109 1128 1134 1158 1170 1172 1221 1239 1246 1258 1279 1306 1319 1351 1372 1376 1403 1407 1408 1419 1426 1432 1488 2604 2775 2816 2865 2888 2934 2966 2983 2989 3013 3022 3040 3043 3076 3087 3088", "structure_Å": "Rh1 0.00 0.00 3.94; C2 -2.62 5.05 3.27; H3 -3.23 5.13 2.34; H4 -2.63 6.04 3.74; H5 -3.13 4.34 3.94; C6 -1.20 4.62 2.96; H7 -0.62 4.55 3.91; H8 -0.68 5.41 2.38; C9 -1.04 3.29 2.27; C10 -2.00 2.23 2.25; H11 -3.01 2.30 2.66; C12 -1.30 0.93 2.15; H13 -1.78 -0.03 2.38; C14 0.14 1.23 2.10; H15 1.00 0.51 2.27; C16 0.32 2.70 2.11; H17 1.15 3.13 2.67; C18 -0.06 -0.78 5.86; H19 -0.07 -0.09 6.71; C20 1.17 -1.16 5.23; H21 2.13 -0.77 5.58; C22 1.13 -2.15 4.19; H23 2.07 -2.36 3.66; C24 0.01 -2.95 3.88; H25 -0.26 -2.62 2.54; H26 0.21 -4.00 3.60; C27 -1.29 -2.62 4.59; H28 -2.14 -2.69 3.89; H29 -1.51 -3.35 5.39; C30 -1.23 -1.23 5.19; H31 -2.18 -0.79 5.50; O32 -0.53 -2.45 1.40; Rh(s) -1.91 3.05 0.22; Rh(s) -0.54 0.69 0.11; Rh(s) 0.83 3.04 0.07; Rh(s) -0.54 -4.02 0.04; Rh(s) -1.92 -1.67 0.04; Rh(s) 0.84 -1.66 0.04"}}, "notes": ["Rh(EtCp)(chd)* is taken as it lands from the gas, with no full bond from its Rh to the slab. A form with one may be much lower, and may be the one in which it lands on another face.", "Whatever has over nine atoms other than H is in a wider cell than the rest. Each energy is taken against its own cell's clean slab."], "doubts": ["Some of these results are doubtful; see the notes after them."], "notes_on_the_results": {"doubts": ["Rh(cyclo[CH2CHCHCHCHCH])(EtCp)* has a ring that lies on the slab, and holds its Rh by only one carbon, so it's well on the way to splitting."]}, "run_times": ["a search for a fragment's poses with the learned potential PET-MAD (131 atoms): 1,600 s on 16 vCPUs (AMD EPYC).", "a search for a step's saddles with the learned potential PET-MAD (132 atoms): 2,431 s on 16 vCPUs (AMD EPYC).", "rev-vdW-DF2 search for a saddle and its ends in our DFT code, with the learned potential PET-MAD choosing the steps (132 atoms): 3,221 s on 16 vCPUs (AMD EPYC).", "rev-vdW-DF2 relaxation of a slab in our DFT code (100 atoms): 59 s on 16 vCPUs (AMD EPYC).", "rev-vdW-DF2 single point on a slab in our DFT code, with a search for lower electronic states, 3 runs (100 to 132 atoms): 39 to 3,155 s each on 16 vCPUs (AMD EPYC, Intel Xeon).", "r²SCAN+rVV10 single point on a slab in our DFT code, with a search for lower electronic states, 2 runs (100 to 132 atoms): 298 to 532 s each on 16 vCPUs (AMD EPYC).", "optB88-vdW single point on a slab in our DFT code, with a search for lower electronic states, 2 runs (100 to 132 atoms): 86 to 147 s each on 16 vCPUs (AMD EPYC).", "RPBE single point on a slab in our DFT code, with a search for lower electronic states, 2 runs (100 to 132 atoms): 68 to 181 s each on 16 vCPUs (AMD EPYC, Intel Xeon).", "searches for saddles and their ends with a learned potential, and not DFT (132 atoms): 21 s on one shared H100.", "rev-vdW-DF2 force constants of an adsorbate by finite differences in our DFT code, 6 runs (132 atoms): 1,106 to 3,738 s each on 16 vCPUs (AMD EPYC, Intel Xeon)."]}